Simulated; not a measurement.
{"formula": "AmCl3", "space_group": "P6_3/m", "property": "refractive index and optical absorption", "method": {"name": "r²SCAN by independent particles, moved to HSE06's gap, without excitons, local fields, phonons or spin–orbit coupling", "program": "dft", "known_error": "We have no test on magnets, and in our tests on 54 other crystals with direct gaps over 1.2 eV, it missed the refractive index measured below the gap by 3% on average."}, "notes": ["Spin–orbit coupling, which is left out, splits a partly filled f shell, and may change the gap and this spectrum markedly.", "The onsets share the error of HSE06's gap. We have no test on such magnets, and in our tests on four magnetic dioxides of actinides HSE06 missed the measured gap by 0.3 eV on average.", "The remaining notes are on the crystal's structure and ground state.", "Nearly all the compounds of Am from which the hull is built are copies of like elements' compounds, so a missing competing phase is likelier than usual.", "A partly filled 5f shell has several states in r²SCAN, and a calculation can end in one that is up to 0.1 eV per atom above the lowest, with another gap and another ranking of the magnetic orders. In our tests against measurement, r²SCAN bound trivalent americium too weakly, by about 0.8 eV for each Am atom, and tetravalent by 0.4. So it can make americium divalent where it really isn't.", "The ground state's moments on americium are the spins alone, without the orbital moments that spin–orbit coupling brings. In trivalent americium, the usual kind, the orbital moment cancels the spin, so americium may really have no moment.", "r²SCAN puts the filled 5f levels of americium too high and the empty ones too low, so the real gap may be much wider than r²SCAN's, as it was by 1.5 to 2 eV in our tests of three dioxides.", "The ground state's two gaps alone don't show whether spin–orbit coupling has inverted the bands.", "With spin–orbit coupling a gap in r²SCAN is usually too narrow, unless the bands are inverted, so it needn't be nearer the real one than the gap without.", "r²SCAN can choose the wrong magnetic order, or give one to a crystal that really has none."], "caution": "Some of these results are doubtful; see the notes after them.", "values": {"refractive_index_at_long_wavelengths": 1.96, "electronic_permittivity": 3.84, "refractive_index_at_589_nm": 2.06, "refractive_index_at_589_nm_by_polarisation": {"across c": 1.99, "along c": 2.19}, "birefringence_at_long_wavelengths": 0.127, "birefringence_at_589_nm": 0.213, "abbe_number": null, "onset_of_direct_absorption_at_1_per_μm_eV": 2.78, "onset_above_band_gap_eV": 0.08, "onset_of_direct_absorption_at_10_per_μm_eV": 2.84, "direct_absorption_at_589_nm_per_μm": 0, "efficiency_of_an_ideal_solar_cell_0.5_μm_thick_by_direct_absorption_percent": 7.1}, "structure": {"cell": {"a": 7.425, "c": 4.243}, "sites": [["Am", "2c", "1/3", "2/3", 0.25], ["Cl", "6h", 0.3894, 0.0855, 0.25]], "relaxed_in": "r²SCAN", "starting_structure": "a measured one from the Crystallography Open Database"}, "ground_state": {"method": "r²SCAN", "program": "dft", "energy_above_hull_meV_per_atom": 0, "magnetic_order": "ferromagnetic"}, "notes_on_the_results": {"notes": ["Every transition is moved up by 2.32 eV, which makes the least direct gap 2.70 eV, as in HSE06. That is also its band gap.", "The transition across r²SCAN's least direct gap, at M, is forbidden or nearly so: its Kane energy 2|p|²/m is under 0.01 eV. No transition at that point up to 3.0 eV higher has a mean Kane energy of 1 eV.", "The polarisations' onsets lie close together: their spread, from where one reaches 1 per μm to where all do, is 0.03 eV.", "Up to 10 eV, the mean ε₂, smoothed, has peaks of 2.9 at 3.0 eV, 0.93 at 3.6 eV, 0.70 at 4.2 eV and 0.53 at 5.0 eV.", "The mean index rises by 0.1552 from 656 to 486 nm, for an Abbe number of 6.8, which doesn't count, since the crystal absorbs at or near those wavelengths.", "Sunlight (AM1.5G) offers 4.0 mA/cm² above the band gap of 2.70 eV, of which a film 500 nm thick on a mirror, with no reflection at its front, absorbs 3.2. With only the radiative loss of a perfect absorber with that gap, a film's efficiency would be 7.1%. That is as uncertain as the absorption near the edge.", "The shift exceeds the gap that it corrects, so the strength of the absorption near the edge is uncertain. Where that absorption is strong, the index is uncertain too, even at long wavelengths. In a magnet one shift for all transitions is crude, and those within an ion's own shell, which colour many such crystals, are missing. Its magnetic order, with its orbitals, has less symmetry than the given structure, and so adds to any difference between polarisations. Domains, or warmth, would average that part out. With Am, spin–orbit coupling could lower the edge by as much as 1.2 eV. If p, d or f levels of Am form a band edge, spin–orbit coupling mixes them, which can brighten a weak or forbidden transition, though not one that parity forbids. r²SCAN misplaces the f levels of Am, so the transitions from or to them are unreliable.", "The order of its spins splits polarisations that the given structure makes alike, so the spread of the onsets is unsure, and the birefringence may owe something to that order.", "The remaining notes are on the crystal's structure and ground state.", "A distortion to a lower symmetry strains the crystal by up to 0.7% and shifts atoms by up to 0.04 Å, which is averaged out in the structure that is given."]}, "run_times": {"this_property": ["HSE06 single point with band energies, 2 runs (8 atoms, 45 k-points, bands at 16 k-points, spin-polarised): 3.2 to 4.6 min each on 16 vCPUs (AMD EPYC).", "PBEsol+U single point, 2 runs (8 atoms, 12 k-points, spin-polarised): 4 to 5 s each on 4 vCPUs (AMD EPYC).", "PBEsol+U search for the lowest filling of the orbitals (8 atoms, 12 k-points, spin-polarised, light settings): 18 s on 4 vCPUs (AMD EPYC).", "r²SCAN single point with independent-particle optics, 2 runs (8 atoms, 180 k-points, spin-polarised): 34 s (1 k-point for the optics, 35 empty bands) and 2.3 min (62 empty bands) on 16 vCPUs (AMD EPYC).", "Together these used 2.9 vCPU-hours."]}}